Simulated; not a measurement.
{"material": "amorphous Ga₀.₉Ta₀.₁O₁.₆ on monolayer MoSe₂", "family": "amorphous insulators on monolayer channels", "design": {"channel": "MoSe2", "host": "Ga", "guest": "Ta", "share": 0.1, "nitrogen": 0}, "what": "one periodic stack of partly crystallised Ga₀.₉Ta₀.₁O₁.₆ and monolayer MoSe₂, with two interfaces", "formula": "Ga49Mo12Ta5H8O90Se24", "method": "A stack is periodic, with one perfect trigonal prismatic sheet of 12 formula units between the two faces of a film of the insulator. The film was melted and quenched alone by the learned potential PET-MAD, with every mass set to 25 u, and four hydrogens on each face, which extra anions balance (two H₂O in an oxide). Restraints kept it within 21 Å, the anions apart, and each hydrogen on an anion near its face. That potential, with D3's dispersion, laid the sheet on the film and set the stack's height. Then r²SCAN+rVV10 relaxed its atoms for up to about eight steps at Γ, and r²SCAN at one other k-point lined up the sheet and the film's middle by the potentials at their atoms. The insulator's edges are medians over 6 cells of the glass alone, which PET-MAD quenched and r²SCAN relaxed. They are from PBE0 with 1/ε∞ of exact exchange, in one snapshot of PET-MAD's zero-point and 300 K vibrations. The sheet is cut from the 2H crystal, as r²SCAN+rVV10 relaxes that. Its edges are the free sheet's in HSE06, each moved as spin–orbit coupling moves r²SCAN's. The code is our DFT code, but for the crystal, the spin–orbit shifts and the glass's ε∞, which are VASP's.", "check_against_measurements": {"summary": "This method failed its check, against 20 barriers for holes by photoemission on MoS₂ and WS₂ of one or more layers. A change of insulator was 1.31 eV off (root mean square), where 0.5 was allowed and predicting no change gives 1.28. The values were 1.0 eV off, and the worst, one each of TiO₂ and ZnO, 2.5 eV. Three changes of channel on silica were 0.95 eV off, against 0.57. Six conduction edges by internal photoemission were from 0.4 eV too low to 1.4 eV too high. These figures are from before hydrogen was tethered to the anions in the melt. The channel's gap, which the barrier for electrons subtracts, is unchecked, as are the density, the permittivity and the bonds.", "properties": {}}, "caveats": ["The barriers rest on the dipoles of the film's faces, which the potential and the assumed amount of hydrogen set, and the standard errors leave that out. The potential feels no long-range field, and nothing keeps a film unpolarised. So a stack's barriers are for the film's middle, between faces whose own can differ by 2 eV. An insulator that is grown on a sheet may meet it quite differently, and its screening of the sheet's gap isn't included.", "A stack has a gap if r²SCAN gives it over 0.3 eV at its one k-point. The others are averaged in, and the mean is unsound if they are the majority.", "By our own rule, a cell is partly crystallised if its cations' strongest Bragg peak is over half a perfect crystal's. Glassy ones have 0.15 to 0.4 of it, and some lie between.", "The hybrid's gaps of these glasses can miss those of real films by about 2 eV either way. Silica's is 9.9 eV against a measured 8.9 (Afanas'ev and Stesmans, 2000).", "The quick quench leaves defects in some films, such as molecules of water, or silicon with under four anions."], "this_stack": {"electron_barrier_ev": -0.557, "hole_barrier_ev": 3.756, "r2scan_gap_at_one_k_point_ev": 1.297}, "mean_of_all_stacks": {"electron_barrier_ev": 0.039, "hole_barrier_ev": 3.161, "percent_with_a_gap": 100.0}, "partly_crystallised": true, "strongest_bragg_peak_of_the_cations": 0.55, "closest_pair_across_without_hydrogen": {"atoms": "Se–O", "angstrom": 2.96}, "hydrogens_on_no_anion": 0, "oxygens_with_two_or_more_hydrogens": 0, "quench_ps": 15.0, "structure_from_learned_potential": {"lattice_angstrom": [[11.46, 0.0, 0.0], [-5.73, 9.924, 0.0], [0.0, 0.0, 26.053]], "sites_fractional": [["Mo", 0.1481, 0.6557, 0.06], ["Se", 0.816, 0.3243, 0.996], ["Se", 0.8138, 0.3224, 0.1234], ["Mo", 0.3154, 0.9896, 0.0597], ["Se", 0.9817, 0.6564, 0.9966], ["Se", 0.982, 0.6563, 0.1235], ["Mo", 0.147, 0.1556, 0.0602], ["Se", 0.816, 0.8232, 0.9967], ["Se", 0.8162, 0.824, 0.1237], ["Mo", 0.3141, 0.4899, 0.0593], ["Se", 0.9816, 0.1568, 0.9965], ["Se", 0.9814, 0.1565, 0.1242], ["Mo", 0.4828, 0.8243, 0.0602], ["Se", 0.146, 0.488, 0.9966], ["Se", 0.1481, 0.4893, 0.1235], ["Mo", 0.4814, 0.3231, 0.0594], ["Se", 0.1485, 0.9896, 0.9966], ["Se", 0.1498, 0.9905, 0.1238], ["Mo", 0.6499, 0.6568, 0.0604], ["Se", 0.3126, 0.3212, 0.9966], ["Se", 0.3141, 0.3245, 0.1222], ["Mo", 0.8158, 0.9904, 0.06], ["Se", 0.4842, 0.6584, 0.9976], ["Se", 0.4814, 0.6563, 0.1235], ["Mo", 0.6494, 0.1567, 0.059], ["Se", 0.3154, 0.8223, 0.9964], ["Se", 0.3151, 0.8233, 0.1236], ["Mo", 0.815, 0.4894, 0.0601], ["Se", 0.4816, 0.1566, 0.9957], ["Se", 0.4831, 0.1564, 0.122], ["Mo", 0.9827, 0.8238, 0.0602], ["Se", 0.6491, 0.4903, 0.9966], ["Se", 0.6476, 0.4886, 0.1235], ["Mo", 0.9806, 0.3223, 0.0603], ["Se", 0.6493, 0.9894, 0.9959], ["Se", 0.6493, 0.9914, 0.1233], ["Ga", 0.4565, 0.0524, 0.7176], ["O", 0.3596, 0.4366, 0.6364], ["Ga", 0.593, 0.4882, 0.3486], ["O", 0.9594, 0.5443, 0.3319], ["O", 0.0806, 0.6069, 0.5544], ["Ga", 0.0011, 0.5969, 0.8028], ["O", 0.1928, 0.4199, 0.7188], ["O", 0.7828, 0.6095, 0.5292], ["O", 0.729, 0.6329, 0.3176], ["O", 0.3085, 0.6059, 0.9002], ["O", 0.3424, 0.7173, 0.7269], ["Ga", 0.72, 0.2393, 0.4374], ["O", 0.2019, 0.0452, 0.2821], ["Ga", 0.8437, 0.3741, 0.7097], ["O", 0.7132, 0.4645, 0.3904], ["O", 0.379, 0.5317, 0.802], ["O", 0.5289, 0.0661, 0.5735], ["Ga", 0.9313, 0.2291, 0.8014], ["Ta", 0.7355, 0.2034, 0.5907], ["Ta", 0.1497, 0.5908, 0.309], ["Ga", 0.5221, 0.5802, 0.6098], ["O", 0.8099, 0.3745, 0.6405], ["O", 0.6894, 0.1237, 0.4914], ["O", 0.0931, 0.1282, 0.546], ["Ga", 0.0318, 0.0113, 0.4909], ["Ga", 0.7533, 0.8122, 0.6829], ["O", 0.8672, 0.0027, 0.69], ["Ga", 0.7711, 0.0079, 0.5075], ["O", 0.8807, 0.4558, 0.8409], ["O", 0.3817, 0.2749, 0.5721], ["Ga", 0.7915, 0.7989, 0.4417], ["O", 0.8455, 0.8755, 0.5079], ["Ga", 0.0714, 0.6575, 0.6244], ["O", 0.267, 0.9255, 0.394], ["O", 0.889, 0.699, 0.4278], ["O", 0.2556, 0.5745, 0.2565], ["O", 0.4211, 0.932, 0.6638], ["O", 0.0586, 0.9928, 0.422], ["O", 0.5889, 0.2058, 0.8389], ["Ga", 0.057, 0.1202, 0.71], ["O", 0.9687, 0.9176, 0.6072], ["O", 0.1164, 0.2814, 0.3861], ["Ga", 0.2894, 0.3143, 0.3804], ["O", 0.2586, 0.2327, 0.7038], ["O", 0.2884, 0.0801, 0.6336], ["Ga", 0.5084, 0.9906, 0.5078], ["O", 0.6413, 0.6343, 0.4475], ["O", 0.8639, 0.2351, 0.7368], ["Ga", 0.5009, 0.2612, 0.529], ["Ta", 0.4555, 0.5168, 0.4672], ["O", 0.0224, 0.8299, 0.3474], ["O", 0.5965, 0.0497, 0.7514], ["O", 0.5664, 0.1663, 0.3967], ["O", 0.9287, 0.1131, 0.4706], ["Ga", 0.1149, 0.9247, 0.6431], ["O", 0.0791, 0.9707, 0.7087], ["O", 0.5121, 0.3274, 0.3112], ["O", 0.1895, 0.6379, 0.8059], ["Ga", 0.8701, 0.352, 0.331], ["Ga", 0.7477, 0.4777, 0.6057], ["O", 0.0316, 0.765, 0.8001], ["O", 0.2627, 0.3227, 0.305], ["Ga", 0.365, 0.9816, 0.6071], ["O", 0.7238, 0.4056, 0.7459], ["Ga", 0.0912, 0.8395, 0.4266], ["O", 0.1037, 0.8885, 0.4976], ["O", 0.6241, 0.4858, 0.8154], ["O", 0.7906, 0.8912, 0.3876], ["Ta", 0.7459, 0.5224, 0.464], ["O", 0.6198, 0.8548, 0.6992], ["Ga", 0.7356, 0.0504, 0.7095], ["O", 0.1182, 0.1071, 0.8905], ["Ga", 0.445, 0.727, 0.5368], ["Ga", 0.3854, 0.0964, 0.4196], ["Ga", 0.5695, 0.2055, 0.3268], ["Ga", 0.2044, 0.5986, 0.4388], ["Ga", 0.1185, 0.8569, 0.7446], ["O", 0.5893, 0.8745, 0.5046], ["O", 0.7683, 0.6949, 0.7236], ["Ga", 0.2211, 0.9235, 0.3246], ["Ga", 0.342, 0.2277, 0.2793], ["O", 0.1135, 0.7782, 0.6808], ["Ta", 0.4045, 0.2856, 0.6564], ["Ga", 0.8435, 0.7557, 0.5745], ["O", 0.5864, 0.457, 0.6282], ["Ga", 0.0775, 0.2504, 0.3149], ["O", 0.6623, 0.3202, 0.5632], ["O", 0.6991, 0.7338, 0.6159], ["O", 0.1869, 0.4113, 0.5675], ["Ga", 0.9613, 0.08, 0.6008], ["O", 0.1984, 0.7665, 0.2952], ["O", 0.4605, 0.4789, 0.9079], ["O", 0.7233, 0.2529, 0.295], ["O", 0.5033, 0.2133, 0.6874], ["Ga", 0.1709, 0.5693, 0.7207], ["O", 0.3091, 0.9439, 0.761], ["Ga", 0.6145, 0.049, 0.8231], ["Ga", 0.1504, 0.2072, 0.8344], ["O", 0.484, 0.4312, 0.7182], ["O", 0.3929, 0.2393, 0.2135], ["Ga", 0.2436, 0.2963, 0.5437], ["Ga", 0.4552, 0.7923, 0.6702], ["O", 0.0823, 0.4314, 0.4679], ["Ga", 0.9962, 0.2675, 0.4345], ["O", 0.4424, 0.7038, 0.6094], ["Ga", 0.6561, 0.5259, 0.7418], ["O", 0.0612, 0.2147, 0.647], ["O", 0.9957, 0.071, 0.3062], ["O", 0.0949, 0.3444, 0.8389], ["O", 0.1321, 0.7029, 0.4531], ["O", 0.9969, 0.5228, 0.7372], ["O", 0.899, 0.6448, 0.6151], ["Ga", 0.1825, 0.4055, 0.6423], ["O", 0.1366, 0.5456, 0.6492], ["Ga", 0.2344, 0.5221, 0.8397], ["O", 0.2276, 0.5904, 0.3697], ["O", 0.3525, 0.8258, 0.524], ["Ga", 0.8735, 0.6462, 0.351], ["O", 0.0279, 0.3763, 0.3], ["O", 0.3239, 0.2876, 0.8106], ["O", 0.4678, 0.8871, 0.8386], ["Ga", 0.4614, 0.4528, 0.8407], ["O", 0.4473, 0.4754, 0.3902], ["Ga", 0.3457, 0.8104, 0.788], ["Ga", 0.9571, 0.9592, 0.361], ["O", 0.4914, 0.5805, 0.5378], ["O", 0.4213, 0.042, 0.3038], ["O", 0.2986, 0.3427, 0.4753], ["O", 0.8607, 0.2689, 0.3943], ["Ga", 0.0581, 0.4431, 0.5381], ["O", 0.704, 0.1265, 0.654], ["Ga", 0.7113, 0.384, 0.8178], ["O", 0.5527, 0.4011, 0.481], ["O", 0.3643, 0.6227, 0.468], ["O", 0.1889, 0.8457, 0.591], ["O", 0.7979, 0.0538, 0.5765], ["O", 0.4287, 0.1029, 0.4883], ["Ga", 0.3235, 0.3916, 0.7493], ["O", 0.3216, 0.1789, 0.3806], ["O", 0.788, 0.1182, 0.8401], ["O", 0.8032, 0.4002, 0.4729], ["Ga", 0.1669, 0.7763, 0.5217], ["O", 0.0306, 0.1435, 0.779], ["O", 0.9039, 0.3057, 0.5609], ["H", 0.4397, 0.011, 0.2721], ["H", 0.1147, 0.0451, 0.2866], ["H", 0.4817, 0.3164, 0.2097], ["H", 0.2647, 0.496, 0.2515], ["H", 0.0256, 0.0361, 0.8923], ["H", 0.3681, 0.7003, 0.8919], ["H", 0.4121, 0.5285, 0.9121], ["H", 0.4964, 0.1849, 0.8354]]}, "structure_after_r2scan": {"lattice_angstrom": [[11.46, 0.0, 0.0], [-5.73, 9.924, 0.0], [0.0, 0.0, 26.053]], "sites_fractional": [["Mo", 0.1188, 0.6026, 0.0644], ["Se", 0.7858, 0.2698, 0.9999], ["Se", 0.7847, 0.2688, 0.1279], ["Mo", 0.2848, 0.9359, 0.0639], ["Se", 0.9525, 0.6031, 0.0004], ["Se", 0.9522, 0.6026, 0.1282], ["Mo", 0.1175, 0.1021, 0.0641], ["Se", 0.7853, 0.7692, 0.0007], ["Se", 0.7862, 0.77, 0.1285], ["Mo", 0.2845, 0.4358, 0.0643], ["Se", 0.9509, 0.1021, 0.0004], ["Se", 0.9516, 0.1026, 0.1282], ["Mo", 0.4519, 0.7708, 0.0652], ["Se", 0.1177, 0.4352, 0.0005], ["Se", 0.118, 0.4354, 0.1282], ["Mo", 0.4512, 0.2692, 0.0639], ["Se", 0.1178, 0.9357, 0.0002], ["Se", 0.119, 0.9364, 0.1281], ["Mo", 0.6199, 0.6033, 0.065], ["Se", 0.2835, 0.2684, 0.0005], ["Se", 0.2836, 0.2689, 0.1273], ["Mo", 0.7848, 0.9357, 0.0645], ["Se", 0.4541, 0.6055, 0.0027], ["Se", 0.4516, 0.6025, 0.1287], ["Mo", 0.619, 0.1028, 0.0636], ["Se", 0.2855, 0.7694, 0.0007], ["Se", 0.2844, 0.7702, 0.1284], ["Mo", 0.786, 0.4359, 0.0641], ["Se", 0.4516, 0.1029, 0.9998], ["Se", 0.4522, 0.1018, 0.1269], ["Mo", 0.9522, 0.7695, 0.0645], ["Se", 0.6192, 0.4367, 0.0005], ["Se", 0.6193, 0.4355, 0.1275], ["Mo", 0.9513, 0.269, 0.0643], ["Se", 0.6182, 0.9352, 0.0005], ["Se", 0.6192, 0.9377, 0.1284], ["Ga", 0.4587, 0.062, 0.7168], ["O", 0.3639, 0.4482, 0.6355], ["Ga", 0.6059, 0.5062, 0.3501], ["O", 0.9735, 0.5683, 0.3304], ["O", 0.0898, 0.6223, 0.5525], ["Ga", 0.0062, 0.6043, 0.8035], ["O", 0.1956, 0.4272, 0.7173], ["O", 0.811, 0.6456, 0.5238], ["O", 0.7409, 0.65, 0.3187], ["O", 0.2957, 0.5897, 0.904], ["O", 0.343, 0.7257, 0.7258], ["Ga", 0.7294, 0.2609, 0.4352], ["O", 0.2165, 0.0692, 0.28], ["Ga", 0.8466, 0.3797, 0.7129], ["O", 0.7183, 0.4728, 0.3919], ["O", 0.38, 0.5361, 0.8025], ["O", 0.5404, 0.079, 0.5723], ["Ga", 0.9356, 0.2328, 0.8015], ["Ta", 0.7437, 0.2131, 0.591], ["Ta", 0.1627, 0.6123, 0.3064], ["Ga", 0.5258, 0.5924, 0.6092], ["O", 0.8122, 0.3774, 0.6439], ["O", 0.6995, 0.1414, 0.488], ["O", 0.1022, 0.1419, 0.544], ["Ga", 0.0397, 0.0281, 0.4881], ["Ga", 0.7539, 0.8188, 0.6851], ["O", 0.8683, 0.0072, 0.6918], ["Ga", 0.7816, 0.0268, 0.503], ["O", 0.8848, 0.4621, 0.8404], ["O", 0.3889, 0.2898, 0.571], ["Ga", 0.8026, 0.8168, 0.4373], ["O", 0.8532, 0.8991, 0.5021], ["Ga", 0.0777, 0.6668, 0.6228], ["O", 0.2787, 0.946, 0.392], ["O", 0.903, 0.717, 0.423], ["O", 0.2663, 0.5987, 0.2534], ["O", 0.4259, 0.9433, 0.6622], ["O", 0.0647, 0.0084, 0.4195], ["O", 0.5944, 0.2128, 0.8401], ["Ga", 0.0578, 0.1258, 0.709], ["O", 0.9759, 0.9285, 0.6049], ["O", 0.1281, 0.3048, 0.3827], ["Ga", 0.3003, 0.334, 0.3773], ["O", 0.2609, 0.2412, 0.7011], ["O", 0.2967, 0.0919, 0.6314], ["Ga", 0.5193, 0.0086, 0.5056], ["O", 0.6537, 0.6514, 0.445], ["O", 0.869, 0.2407, 0.7368], ["Ga", 0.5125, 0.2804, 0.5289], ["Ta", 0.468, 0.5348, 0.4663], ["O", 0.0373, 0.8559, 0.343], ["O", 0.6001, 0.0619, 0.7506], ["O", 0.5749, 0.1812, 0.3949], ["O", 0.9427, 0.1387, 0.4682], ["Ga", 0.1234, 0.9365, 0.6412], ["O", 0.086, 0.9802, 0.7065], ["O", 0.5193, 0.3457, 0.314], ["O", 0.1931, 0.6446, 0.8067], ["Ga", 0.8815, 0.3765, 0.3288], ["Ga", 0.7493, 0.4797, 0.612], ["O", 0.0332, 0.7707, 0.7978], ["O", 0.2747, 0.3416, 0.3026], ["Ga", 0.3735, 0.9927, 0.6044], ["O", 0.7261, 0.4117, 0.7479], ["Ga", 0.1048, 0.8608, 0.4245], ["O", 0.1179, 0.9097, 0.4951], ["O", 0.6237, 0.4917, 0.8166], ["O", 0.8011, 0.9075, 0.3828], ["Ta", 0.7618, 0.5435, 0.4628], ["O", 0.6199, 0.8606, 0.7005], ["Ga", 0.7382, 0.0574, 0.7103], ["O", 0.1254, 0.1031, 0.887], ["Ga", 0.4558, 0.7456, 0.5357], ["Ga", 0.3967, 0.116, 0.4187], ["Ga", 0.5789, 0.2235, 0.3249], ["Ga", 0.2184, 0.6187, 0.4365], ["Ga", 0.1212, 0.864, 0.7429], ["O", 0.5978, 0.8926, 0.5027], ["O", 0.7691, 0.6985, 0.7237], ["Ga", 0.2358, 0.9465, 0.322], ["Ga", 0.3572, 0.2518, 0.2762], ["O", 0.1164, 0.7862, 0.6786], ["Ta", 0.4081, 0.2949, 0.6556], ["Ga", 0.8493, 0.7618, 0.5778], ["O", 0.5896, 0.4683, 0.6285], ["Ga", 0.0901, 0.2743, 0.3112], ["O", 0.6697, 0.3326, 0.565], ["O", 0.7049, 0.7433, 0.6173], ["O", 0.1905, 0.4214, 0.5663], ["Ga", 0.9693, 0.0914, 0.5971], ["O", 0.2097, 0.7877, 0.2944], ["O", 0.4348, 0.4428, 0.9082], ["O", 0.7341, 0.2788, 0.2933], ["O", 0.5092, 0.2241, 0.6862], ["Ga", 0.1737, 0.576, 0.7199], ["O", 0.3107, 0.9499, 0.7593], ["Ga", 0.6166, 0.0561, 0.8225], ["Ga", 0.1539, 0.2091, 0.8335], ["O", 0.4862, 0.44, 0.7179], ["O", 0.4314, 0.2479, 0.2169], ["Ga", 0.252, 0.3111, 0.5418], ["Ga", 0.4577, 0.8026, 0.6698], ["O", 0.0944, 0.4521, 0.4661], ["Ga", 0.0078, 0.2901, 0.4311], ["O", 0.4491, 0.7181, 0.6084], ["Ga", 0.6567, 0.5306, 0.7435], ["O", 0.0623, 0.221, 0.6458], ["O", 0.0078, 0.0948, 0.3037], ["O", 0.0981, 0.3469, 0.8376], ["O", 0.1456, 0.7229, 0.4512], ["O", 0.0011, 0.5303, 0.7375], ["O", 0.9007, 0.6468, 0.615], ["Ga", 0.1851, 0.413, 0.6411], ["O", 0.1404, 0.5542, 0.6481], ["Ga", 0.2351, 0.5255, 0.8407], ["O", 0.2398, 0.6092, 0.3675], ["O", 0.3619, 0.845, 0.5243], ["Ga", 0.8937, 0.6746, 0.3472], ["O", 0.0382, 0.3987, 0.2973], ["O", 0.3246, 0.2903, 0.8069], ["O", 0.4706, 0.8947, 0.837], ["Ga", 0.4572, 0.4516, 0.8409], ["O", 0.457, 0.4941, 0.3897], ["Ga", 0.3464, 0.8166, 0.7879], ["Ga", 0.9693, 0.9817, 0.3574], ["O", 0.5041, 0.6007, 0.5371], ["O", 0.4333, 0.0597, 0.3017], ["O", 0.3113, 0.3614, 0.4746], ["O", 0.8718, 0.2937, 0.3923], ["Ga", 0.0649, 0.4572, 0.5359], ["O", 0.7097, 0.1275, 0.6523], ["Ga", 0.7132, 0.3924, 0.8203], ["O", 0.568, 0.4254, 0.4834], ["O", 0.3759, 0.6412, 0.4675], ["O", 0.1946, 0.8588, 0.5895], ["O", 0.8081, 0.0694, 0.5728], ["O", 0.4419, 0.1236, 0.4874], ["Ga", 0.3246, 0.398, 0.7488], ["O", 0.3252, 0.195, 0.3826], ["O", 0.7896, 0.1193, 0.8377], ["O", 0.8141, 0.4177, 0.4739], ["Ga", 0.1753, 0.7927, 0.5199], ["O", 0.0342, 0.1483, 0.7777], ["O", 0.9121, 0.3242, 0.5621], ["H", 0.4438, 0.0467, 0.2657], ["H", 0.1288, 0.0673, 0.2832], ["H", 0.512, 0.3333, 0.2107], ["H", 0.2627, 0.5315, 0.2304], ["H", 0.0318, 0.0359, 0.8912], ["H", 0.3558, 0.6862, 0.9024], ["H", 0.3927, 0.4962, 0.9167], ["H", 0.5022, 0.1912, 0.8455]]}, "definitions": "The barrier for holes is the channel's valence edge less the insulator's, and that for electrons is the insulator's conduction edge less the channel's. By our own rule, the glass's valence edge passes over one filled level for every 20 anions, which in oxides usually puts it 0.2 to 0.7 eV under the highest, and with nitrogen can put it further. Its conduction edge passes over up to as many empty levels that are spread over fewer than ten atoms.", "run_times": ["r²SCAN and HSE06 on the channel in our DFT code, 2 runs (3 to 12 atoms): 10 to 58 s each on 16 vCPUs (AMD EPYC).", "melt, quench and vibrations of the glass with PET-MAD, 6 runs (120 atoms): 2,611 to 5,065 s each on 4 vCPUs (AMD EPYC).", "r²SCAN relaxation of the glass in our DFT code, 6 runs (120 atoms): 136 to 478 s each on 16 vCPUs (AMD EPYC, Intel Xeon).", "levels of the glass in our DFT code, once with HSE06 and twice with dielectric-dependent PBE0, 6 runs (120 atoms): 366 to 683 s each on 16 vCPUs (AMD EPYC).", "melt and quench of the film with PET-MAD, 16 runs (152 atoms): 1,790 to 2,991 s each on 4 vCPUs (AMD EPYC).", "relaxation of the sheet on the film with PET-MAD and D3, 16 runs (188 atoms): 511 to 848 s each on 4 vCPUs (AMD EPYC).", "r²SCAN+rVV10 relaxation of the stack in our DFT code, 16 runs (188 atoms): 92 to 250 s each on 16 vCPUs (AMD EPYC, Intel Xeon)."]}